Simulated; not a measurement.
{"material": "amorphous La₁O₁.₀₉N₀.₂₇ on Si", "family": "amorphous insulators on silicon, germanium and other cubic channels", "design": {"channel": "Si", "host": "La", "guest": null, "share": 0.3, "nitrogen": 0.2}, "what": "one periodic stack of amorphous La₁O₁.₀₉N₀.₂₇ and Si(001), with two interfaces", "formula": "La43N15O58Si88", "method": "A stack is periodic, with two abrupt interfaces on Si(001), and has no native oxide, interlayer, hydrogen or fixed charge. The insulator has just enough extra anions to take the electrons of the faces' cut bonds. The insulator was melted and quenched between the faces by the learned potential PET-MAD, with every mass set to 25 u, under restraints that keep the channel whole, its back bonds free of anions, the anions apart and the film unpolarised. Then r²SCAN relaxed it for up to about eight steps at one k-point, with the channel's inner planes held, and lined up the two sides by the potentials at their atoms. The insulator's edges are medians over 6 cells of the glass alone, which PET-MAD quenched and r²SCAN relaxed. They are from PBE0 with 1/ε∞ of exact exchange, in one snapshot of PET-MAD's zero-point and 300 K vibrations. The channel's edges are HSE06's at r²SCAN's lattice, with the valence edge raised as spin–orbit coupling raises r²SCAN's. The code is our DFT code, but for the channel's lattice and spin–orbit shift and the glass's ε∞, which are VASP's.", "check_against_measurements": {"summary": "This method failed its check, against internal photoemission from one group on 12 channels and photoemission from seven groups on silicon. Between channels, a change in the insulator's conduction edge over the channel's valence edge was 0.68 eV off (root mean square), where 0.5 was allowed and predicting no change gives 0.70. A change of insulator was 0.69 eV off for electrons, against 0.64, and 0.87 for holes, against 0.92. Without silica, both were about twice as far off as predicting no change. Against internal photoemission, the conduction edges of insulators other than silica lay 0.5 eV too low on silicon, on average, and 0.5 eV too high on germanium. Barriers for holes were 0.7 eV too high on average, and Al₂O₃'s and HfO₂'s on silicon 0.9 to 2.3 eV too high. Nine of the alloy channels weren't compared, SiGe among them. The channel's gap, which the barrier for electrons subtracts, is unchecked, as are the density, the permittivity and the bonds.", "properties": {}}, "caveats": ["The potential feels no long-range field, and it sets where the ions near the interface end up, and so the interface's dipole. Melting eight pairs again in r²SCAN moved their mean barriers by up to 0.7 eV, and the standard errors leave that out.", "A stack has a gap if r²SCAN gives it over 0.3 eV at its one k-point. The others are averaged in, and the mean is unsound if they are the majority.", "By our own rule, a cell is partly crystallised if its cations' strongest Bragg peak is over half a perfect crystal's. Glassy ones have 0.15 to 0.4 of it, and some lie between.", "The hybrid's gaps of these glasses can miss those of real films by about 2 eV either way. Silica's is 9.9 eV against a measured 8.9 (Afanas'ev and Stesmans, 2000)."], "against_photoemission": "This very pair wasn't compared. In the check's AlLaO₃ on Si, the insulator's conduction edge over the channel's valence edge is within 0.1 eV of one group's measured value, and the barrier for holes is 0.36 eV above what follows from that group's gap of the insulator. In the check's LaLuO₃ on Si, the insulator's conduction edge over the channel's valence edge is 0.12 eV below one group's measured value, and the barrier for holes is 0.21 eV above what follows from that group's gap of the insulator. In the check's LaScO₃ on Si, the insulator's conduction edge over the channel's valence edge is 0.18 eV below one group's measured value, and the barrier for holes is within 0.1 eV of what follows from that group's gap of the insulator. Nitrogen moves the valence edge, and this design may miss by another amount.", "this_stack": {"electron_barrier_ev": 1.427, "hole_barrier_ev": 0.664, "r2scan_gap_at_one_k_point_ev": 0.277}, "mean_of_all_stacks": {"electron_barrier_ev": 1.034, "hole_barrier_ev": 1.057, "percent_with_a_gap": 60.0}, "partly_crystallised": false, "strongest_bragg_peak_of_the_cations": 0.438, "mean_atom_of_the_channel_faces": {"bonds_to_insulator_anions": 1.875, "bonds_to_insulator_cations": 0.0, "bonds_along_the_face": 0.125, "share_with_under_four_bonds": 0.0}, "largest_force_left_ev_angstrom": 0.129, "quench_ps": 14.1, "structure_from_learned_potential": {"lattice_angstrom": [[10.88, 0.0, 0.0], [0.0, 10.88, 0.0], [0.0, 0.0, 32.606]], "sites_fractional": [["Si", 0.0294, 0.0084, 0.4196], ["Si", 0.2358, 0.2265, 0.4325], ["Si", 0.0128, 0.518, 0.4166], ["Si", 0.229, 0.7244, 0.4128], ["Si", 0.5443, 0.0337, 0.419], ["Si", 0.7091, 0.1915, 0.4117], ["Si", 0.5191, 0.5114, 0.4181], ["Si", 0.7266, 0.7251, 0.4176], ["Si", 0.1303, 0.3662, 0.3816], ["Si", 0.3771, 0.1284, 0.3816], ["Si", 0.127, 0.8731, 0.3732], ["Si", 0.3787, 0.6176, 0.375], ["Si", 0.6265, 0.3669, 0.3768], ["Si", 0.8781, 0.1108, 0.3766], ["Si", 0.6235, 0.8735, 0.3767], ["Si", 0.872, 0.6239, 0.3746], ["Si", 0.0003, 0.249, 0.3366], ["Si", 0.2563, 0.0039, 0.3354], ["Si", 0.9969, 0.7504, 0.3331], ["Si", 0.2472, 0.4929, 0.3353], ["Si", 0.4953, 0.2483, 0.335], ["Si", 0.7501, 0.9943, 0.3335], ["Si", 0.4979, 0.7504, 0.3341], ["Si", 0.7486, 0.4954, 0.334], ["Si", 0.125, 0.125, 0.292], ["Si", 0.375, 0.375, 0.292], ["Si", 0.125, 0.625, 0.292], ["Si", 0.375, 0.875, 0.292], ["Si", 0.625, 0.125, 0.292], ["Si", 0.875, 0.375, 0.292], ["Si", 0.625, 0.625, 0.292], ["Si", 0.875, 0.875, 0.292], ["Si", 0.0, 0.0, 0.2502], ["Si", 0.25, 0.25, 0.2502], ["Si", 0.0, 0.5, 0.2502], ["Si", 0.25, 0.75, 0.2502], ["Si", 0.5, 0.0, 0.2502], ["Si", 0.75, 0.25, 0.2502], ["Si", 0.5, 0.5, 0.2502], ["Si", 0.75, 0.75, 0.2502], ["Si", 0.125, 0.375, 0.2085], ["Si", 0.375, 0.125, 0.2085], ["Si", 0.125, 0.875, 0.2085], ["Si", 0.375, 0.625, 0.2085], ["Si", 0.625, 0.375, 0.2085], ["Si", 0.875, 0.125, 0.2085], ["Si", 0.625, 0.875, 0.2085], ["Si", 0.875, 0.625, 0.2085], ["Si", 0.0, 0.25, 0.1668], ["Si", 0.25, 0.0, 0.1668], ["Si", 0.0, 0.75, 0.1668], ["Si", 0.25, 0.5, 0.1668], ["Si", 0.5, 0.25, 0.1668], ["Si", 0.75, 0.0, 0.1668], ["Si", 0.5, 0.75, 0.1668], ["Si", 0.75, 0.5, 0.1668], ["Si", 0.125, 0.125, 0.1251], ["Si", 0.375, 0.375, 0.1251], ["Si", 0.125, 0.625, 0.1251], ["Si", 0.375, 0.875, 0.1251], ["Si", 0.625, 0.125, 0.1251], ["Si", 0.875, 0.375, 0.1251], ["Si", 0.625, 0.625, 0.1251], ["Si", 0.875, 0.875, 0.1251], ["Si", 0.0042, 0.9966, 0.0833], ["Si", 0.2538, 0.2469, 0.0825], ["Si", 0.0044, 0.4962, 0.085], ["Si", 0.255, 0.7466, 0.0831], ["Si", 0.5068, 0.9927, 0.0817], ["Si", 0.7505, 0.2524, 0.0832], ["Si", 0.5013, 0.5006, 0.0811], ["Si", 0.7497, 0.7497, 0.0815], ["Si", 0.1316, 0.3777, 0.0419], ["Si", 0.382, 0.1222, 0.0405], ["Si", 0.1334, 0.8739, 0.0411], ["Si", 0.3805, 0.6285, 0.0382], ["Si", 0.6354, 0.3837, 0.0383], ["Si", 0.8759, 0.1213, 0.0436], ["Si", 0.6276, 0.8666, 0.0354], ["Si", 0.8846, 0.6226, 0.0437], ["Si", 0.9869, 0.2621, 0.0046], ["Si", 0.2847, 0.9673, 0.9989], ["Si", 0.0215, 0.7296, 0.0023], ["Si", 0.2294, 0.5287, 0.9985], ["Si", 0.5303, 0.2327, 0.0005], ["Si", 0.7343, 0.0239, 0.9989], ["Si", 0.489, 0.7555, 0.989], ["Si", 0.7981, 0.4833, 0.9978], ["O", 0.1175, 0.2391, 0.7658], ["La", 0.981, 0.9267, 0.831], ["La", 0.0252, 0.5126, 0.593], ["O", 0.1569, 0.5717, 0.5356], ["La", 0.5764, 0.4799, 0.9288], ["O", 0.786, 0.5283, 0.9502], ["O", 0.484, 0.4991, 0.7869], ["La", 0.8806, 0.9762, 0.6913], ["O", 0.9647, 0.5477, 0.6642], ["O", 0.794, 0.5609, 0.7631], ["O", 0.1697, 0.8797, 0.5325], ["O", 0.177, 0.0246, 0.825], ["La", 0.2111, 0.0423, 0.7553], ["N", 0.1245, 0.118, 0.436], ["La", 0.5061, 0.8943, 0.6878], ["N", 0.6637, 0.4034, 0.5188], ["O", 0.9918, 0.8912, 0.6335], ["La", 0.6445, 0.3818, 0.5912], ["La", 0.251, 0.5594, 0.8835], ["N", 0.2851, 0.2582, 0.4808], ["O", 0.778, 0.0258, 0.8136], ["O", 0.042, 0.2118, 0.9609], ["La", 0.7303, 0.5734, 0.6931], ["La", 0.5874, 0.7732, 0.8763], ["O", 0.1699, 0.1115, 0.585], ["N", 0.4662, 0.0965, 0.6542], ["La", 0.4594, 0.2488, 0.8609], ["La", 0.0552, 0.7221, 0.499], ["O", 0.7392, 0.2019, 0.4615], ["O", 0.9487, 0.4949, 0.4606], ["O", 0.2654, 0.7778, 0.4571], ["La", 0.0085, 0.9901, 0.9406], ["La", 0.7803, 0.9868, 0.4895], ["O", 0.7923, 0.8582, 0.8806], ["O", 0.9542, 0.7861, 0.9626], ["N", 0.8839, 0.3688, 0.5743], ["La", 0.3438, 0.4899, 0.5252], ["O", 0.5182, 0.0196, 0.8661], ["O", 0.4585, 0.4542, 0.4583], ["N", 0.1615, 0.5443, 0.7361], ["O", 0.1187, 0.6255, 0.4269], ["La", 0.8962, 0.6762, 0.8987], ["O", 0.6652, 0.2519, 0.7678], ["O", 0.3903, 0.9132, 0.7538], ["O", 0.1241, 0.6297, 0.985], ["N", 0.4761, 0.6699, 0.5268], ["O", 0.7965, 0.0065, 0.9544], ["La", 0.2008, 0.9009, 0.6038], ["La", 0.7283, 0.0725, 0.885], ["O", 0.5311, 0.6709, 0.7084], ["La", 0.5159, 0.2498, 0.4904], ["N", 0.0245, 0.5048, 0.8803], ["La", 0.6794, 0.4394, 0.8118], ["La", 0.3175, 0.2515, 0.6189], ["La", 0.9436, 0.1888, 0.6019], ["O", 0.6956, 0.5898, 0.8705], ["O", 0.7267, 0.174, 0.6216], ["La", 0.4795, 0.6979, 0.5977], ["La", 0.8132, 0.7898, 0.6003], ["O", 0.9083, 0.3416, 0.8193], ["La", 0.8656, 0.1799, 0.7706], ["La", 0.8868, 0.3488, 0.9002], ["N", 0.5312, 0.6935, 0.9446], ["La", 0.3215, 0.375, 0.7641], ["N", 0.6776, 0.2984, 0.8795], ["La", 0.865, 0.336, 0.5029], ["La", 0.2612, 0.2483, 0.957], ["O", 0.91, 0.6778, 0.5486], ["La", 0.0172, 0.5263, 0.8017], ["La", 0.7869, 0.7854, 0.7711], ["O", 0.3598, 0.7462, 0.8523], ["O", 0.4065, 0.8955, 0.5743], ["La", 0.133, 0.0887, 0.5113], ["O", 0.9431, 0.7185, 0.8201], ["O", 0.6239, 0.8492, 0.6296], ["O", 0.9554, 0.1242, 0.8808], ["O", 0.2717, 0.4686, 0.955], ["N", 0.2668, 0.7287, 0.6521], ["N", 0.0051, 0.9511, 0.7517], ["La", 0.5643, 0.0363, 0.7853], ["O", 0.8843, 0.3612, 0.9878], ["O", 0.8398, 0.7606, 0.702], ["La", 0.6866, 0.6154, 0.5144], ["O", 0.0997, 0.3315, 0.628], ["O", 0.8934, 0.2075, 0.699], ["O", 0.9293, 0.133, 0.5281], ["O", 0.594, 0.7969, 0.8013], ["O", 0.6263, 0.1246, 0.9881], ["O", 0.3844, 0.1859, 0.7948], ["La", 0.0679, 0.3664, 0.6969], ["La", 0.6353, 0.2076, 0.6883], ["N", 0.6735, 0.9973, 0.7232], ["O", 0.2919, 0.3394, 0.69], ["O", 0.475, 0.2839, 0.9573], ["O", 0.9828, 0.939, 0.4618], ["O", 0.6255, 0.616, 0.4319], ["N", 0.3949, 0.4708, 0.6008], ["O", 0.6083, 0.4178, 0.6682], ["O", 0.7746, 0.773, 0.462], ["O", 0.2712, 0.1881, 0.8906], ["O", 0.2297, 0.0222, 0.9557], ["La", 0.3764, 0.5348, 0.6715], ["O", 0.4246, 0.4458, 0.8828], ["La", 0.2941, 0.9425, 0.8788], ["La", 0.5715, 0.0401, 0.5916], ["La", 0.4004, 0.8582, 0.5042], ["O", 0.2172, 0.4292, 0.8254], ["O", 0.6798, 0.6101, 0.5913], ["O", 0.0968, 0.8656, 0.8904], ["La", 0.0825, 0.7068, 0.6947], ["La", 0.4219, 0.7038, 0.7782], ["N", 0.5425, 0.0118, 0.4709], ["La", 0.1211, 0.2383, 0.8395], ["O", 0.3851, 0.8683, 0.982], ["O", 0.7326, 0.9183, 0.5516], ["O", 0.4882, 0.2225, 0.5612]]}, "structure_after_r2scan": {"lattice_angstrom": [[10.88, 0.0, 0.0], [0.0, 10.88, 0.0], [0.0, 0.0, 32.606]], "sites_fractional": [["Si", 0.0244, 0.0107, 0.4189], ["Si", 0.2319, 0.2289, 0.4324], ["Si", 0.0124, 0.5249, 0.4173], ["Si", 0.2292, 0.7297, 0.4134], ["Si", 0.5418, 0.0397, 0.4204], ["Si", 0.7047, 0.1961, 0.4121], ["Si", 0.5158, 0.5175, 0.4184], ["Si", 0.7254, 0.7286, 0.4182], ["Si", 0.1276, 0.3706, 0.3799], ["Si", 0.3763, 0.1291, 0.379], ["Si", 0.1254, 0.8749, 0.3734], ["Si", 0.3768, 0.6219, 0.3751], ["Si", 0.6237, 0.371, 0.3773], ["Si", 0.874, 0.1148, 0.3764], ["Si", 0.6206, 0.8774, 0.3762], ["Si", 0.8704, 0.6268, 0.3738], ["Si", 0.9997, 0.2487, 0.3366], ["Si", 0.2536, 0.0035, 0.3352], ["Si", 0.998, 0.7511, 0.333], ["Si", 0.2485, 0.4954, 0.335], ["Si", 0.4969, 0.2508, 0.3345], ["Si", 0.7496, 0.9957, 0.3335], ["Si", 0.4978, 0.7508, 0.3342], ["Si", 0.748, 0.4957, 0.3343], ["Si", 0.125, 0.125, 0.292], ["Si", 0.375, 0.375, 0.292], ["Si", 0.125, 0.625, 0.292], ["Si", 0.375, 0.875, 0.292], ["Si", 0.625, 0.125, 0.292], ["Si", 0.875, 0.375, 0.292], ["Si", 0.625, 0.625, 0.292], ["Si", 0.875, 0.875, 0.292], ["Si", 0.0, 0.0, 0.2502], ["Si", 0.25, 0.25, 0.2502], ["Si", 0.0, 0.5, 0.2502], ["Si", 0.25, 0.75, 0.2502], ["Si", 0.5, 0.0, 0.2502], ["Si", 0.75, 0.25, 0.2502], ["Si", 0.5, 0.5, 0.2502], ["Si", 0.75, 0.75, 0.2502], ["Si", 0.125, 0.375, 0.2085], ["Si", 0.375, 0.125, 0.2085], ["Si", 0.125, 0.875, 0.2085], ["Si", 0.375, 0.625, 0.2085], ["Si", 0.625, 0.375, 0.2085], ["Si", 0.875, 0.125, 0.2085], ["Si", 0.625, 0.875, 0.2085], ["Si", 0.875, 0.625, 0.2085], ["Si", 0.0, 0.25, 0.1668], ["Si", 0.25, 0.0, 0.1668], ["Si", 0.0, 0.75, 0.1668], ["Si", 0.25, 0.5, 0.1668], ["Si", 0.5, 0.25, 0.1668], ["Si", 0.75, 0.0, 0.1668], ["Si", 0.5, 0.75, 0.1668], ["Si", 0.75, 0.5, 0.1668], ["Si", 0.125, 0.125, 0.1251], ["Si", 0.375, 0.375, 0.1251], ["Si", 0.125, 0.625, 0.1251], ["Si", 0.375, 0.875, 0.1251], ["Si", 0.625, 0.125, 0.1251], ["Si", 0.875, 0.375, 0.1251], ["Si", 0.625, 0.625, 0.1251], ["Si", 0.875, 0.875, 0.1251], ["Si", 0.0012, 0.9994, 0.0837], ["Si", 0.2504, 0.2498, 0.0829], ["Si", 0.0006, 0.5, 0.0851], ["Si", 0.253, 0.7483, 0.0834], ["Si", 0.5042, 0.9944, 0.0821], ["Si", 0.7481, 0.2539, 0.084], ["Si", 0.4986, 0.5025, 0.0817], ["Si", 0.7471, 0.752, 0.0818], ["Si", 0.1271, 0.3811, 0.0424], ["Si", 0.3766, 0.1235, 0.0417], ["Si", 0.1285, 0.8757, 0.0423], ["Si", 0.378, 0.6303, 0.0387], ["Si", 0.6309, 0.3839, 0.0401], ["Si", 0.8713, 0.1234, 0.0443], ["Si", 0.623, 0.8687, 0.0359], ["Si", 0.8793, 0.6253, 0.0436], ["Si", 0.9798, 0.267, 0.0057], ["Si", 0.2761, 0.9717, 0.9997], ["Si", 0.017, 0.7338, 0.0028], ["Si", 0.2256, 0.5323, 0.9992], ["Si", 0.5233, 0.2353, 0.0024], ["Si", 0.7271, 0.0275, 0.0003], ["Si", 0.482, 0.7609, 0.9897], ["Si", 0.7885, 0.4845, 0.9989], ["O", 0.0871, 0.2587, 0.7672], ["La", 0.9576, 0.9408, 0.83], ["La", 0.0123, 0.5236, 0.5934], ["O", 0.1444, 0.5797, 0.5351], ["La", 0.5567, 0.4877, 0.929], ["O", 0.7672, 0.531, 0.9521], ["O", 0.4583, 0.5225, 0.7819], ["La", 0.853, 1.0, 0.691], ["O", 0.9453, 0.5646, 0.6637], ["O", 0.7685, 0.5787, 0.7599], ["O", 0.1618, 0.8911, 0.5323], ["O", 0.155, 0.0399, 0.8243], ["La", 0.1848, 0.062, 0.7547], ["N", 0.1207, 0.1235, 0.4308], ["La", 0.4835, 0.9159, 0.6876], ["N", 0.6571, 0.4187, 0.5176], ["O", 0.9653, 0.9458, 0.629], ["La", 0.6447, 0.3918, 0.5915], ["La", 0.2295, 0.573, 0.8836], ["N", 0.2809, 0.2582, 0.4798], ["O", 0.7519, 0.0386, 0.815], ["O", 0.0368, 0.2132, 0.9633], ["La", 0.707, 0.5963, 0.6876], ["La", 0.5647, 0.7779, 0.8741], ["O", 0.1606, 0.1271, 0.583], ["N", 0.4486, 0.1184, 0.6538], ["La", 0.4407, 0.2658, 0.8586], ["La", 0.0479, 0.7307, 0.4991], ["O", 0.7319, 0.209, 0.4616], ["O", 0.9485, 0.5053, 0.461], ["O", 0.2645, 0.7826, 0.4577], ["La", 0.996, 0.0004, 0.9398], ["La", 0.7754, 0.9954, 0.4905], ["O", 0.763, 0.8669, 0.8806], ["O", 0.9495, 0.7924, 0.9638], ["N", 0.8735, 0.3791, 0.573], ["La", 0.3373, 0.5046, 0.5291], ["O", 0.4948, 0.0257, 0.866], ["O", 0.4511, 0.4632, 0.4582], ["N", 0.1354, 0.5637, 0.7386], ["O", 0.1183, 0.6307, 0.4262], ["La", 0.8753, 0.6909, 0.8994], ["O", 0.6362, 0.2685, 0.7703], ["O", 0.366, 0.9335, 0.7536], ["O", 0.1213, 0.6349, 0.9862], ["N", 0.473, 0.684, 0.5301], ["O", 0.7868, 0.0069, 0.9556], ["La", 0.1846, 0.9149, 0.605], ["La", 0.7034, 0.0791, 0.8872], ["O", 0.5054, 0.6911, 0.7], ["La", 0.5116, 0.2656, 0.4913], ["N", 0.0048, 0.5216, 0.8808], ["La", 0.6517, 0.4623, 0.8082], ["La", 0.3013, 0.2699, 0.6213], ["La", 0.9346, 0.1931, 0.6008], ["O", 0.6817, 0.596, 0.8705], ["O", 0.7159, 0.1849, 0.623], ["La", 0.4764, 0.713, 0.6007], ["La", 0.8055, 0.8127, 0.6013], ["O", 0.8759, 0.3642, 0.8199], ["La", 0.8399, 0.1959, 0.7739], ["La", 0.859, 0.3633, 0.8962], ["N", 0.5177, 0.7032, 0.9442], ["La", 0.2955, 0.393, 0.7633], ["N", 0.6504, 0.3041, 0.8801], ["La", 0.8564, 0.3482, 0.5029], ["La", 0.2519, 0.2535, 0.9567], ["O", 0.9025, 0.6976, 0.5492], ["La", 0.9926, 0.5416, 0.8022], ["La", 0.7611, 0.8007, 0.769], ["O", 0.3343, 0.7591, 0.8509], ["O", 0.3937, 0.9061, 0.578], ["La", 0.1251, 0.096, 0.5117], ["O", 0.9178, 0.7343, 0.8187], ["O", 0.6186, 0.8738, 0.6316], ["O", 0.9324, 0.1365, 0.8806], ["O", 0.2684, 0.4748, 0.9554], ["N", 0.2276, 0.7542, 0.6565], ["N", 0.9814, 0.9706, 0.752], ["La", 0.5396, 0.052, 0.7861], ["O", 0.877, 0.3649, 0.9887], ["O", 0.8209, 0.7836, 0.6991], ["La", 0.6805, 0.6297, 0.5166], ["O", 0.0784, 0.3391, 0.6299], ["O", 0.8641, 0.2284, 0.703], ["O", 0.9215, 0.1413, 0.5264], ["O", 0.5681, 0.8058, 0.7997], ["O", 0.6196, 0.1284, 0.9886], ["O", 0.3555, 0.2033, 0.7943], ["La", 0.0379, 0.384, 0.6972], ["La", 0.619, 0.2284, 0.6898], ["N", 0.6494, 0.0121, 0.7248], ["O", 0.2648, 0.358, 0.6909], ["O", 0.466, 0.2914, 0.9604], ["O", 0.98, 0.9454, 0.4616], ["O", 0.6233, 0.6211, 0.4313], ["N", 0.365, 0.4956, 0.6024], ["O", 0.604, 0.428, 0.6661], ["O", 0.7745, 0.7782, 0.4618], ["O", 0.254, 0.1983, 0.8907], ["O", 0.2208, 0.025, 0.9566], ["La", 0.3364, 0.5647, 0.6718], ["O", 0.4108, 0.4642, 0.8801], ["La", 0.2743, 0.9566, 0.8767], ["La", 0.5583, 0.0575, 0.5926], ["La", 0.393, 0.8692, 0.5071], ["O", 0.1964, 0.4425, 0.8266], ["O", 0.6749, 0.6236, 0.596], ["O", 0.0746, 0.8771, 0.8891], ["La", 0.0527, 0.7269, 0.6996], ["La", 0.3887, 0.7244, 0.7772], ["N", 0.5363, 0.0187, 0.4715], ["La", 0.1028, 0.2528, 0.8405], ["O", 0.3784, 0.8731, 0.985], ["O", 0.7152, 0.9318, 0.551], ["O", 0.48, 0.2464, 0.5614]]}, "definitions": "The barrier for holes is the channel's valence edge less the insulator's, and that for electrons is the insulator's conduction edge less the channel's. By our own rule, the glass's valence edge passes over one filled level for every 20 anions, which in oxides usually puts it 0.2 to 0.7 eV under the highest, and with nitrogen can put it further. Its conduction edge passes over up to as many empty levels that are spread over fewer than ten atoms.", "run_times": ["r²SCAN and HSE06 on the channel's crystal in our DFT code (8 atoms): 26 s on 16 vCPUs (Intel Xeon).", "melt, quench and vibrations of the glass with PET-MAD, 6 runs (92 atoms): 1,346 to 2,414 s each on 4 vCPUs (AMD EPYC).", "r²SCAN relaxation of the glass in our DFT code, 6 runs (92 atoms): 142 to 926 s each on 16 vCPUs (AMD EPYC, Intel Xeon).", "levels of the glass in our DFT code, once with HSE06 and twice with dielectric-dependent PBE0, 6 runs (92 atoms): 283 to 610 s each on 16 vCPUs (AMD EPYC, Intel Xeon).", "melt and quench of the insulator on the channel with PET-MAD, 10 runs (204 atoms): 476 to 1,217 s each on 16 vCPUs (AMD EPYC, Intel Xeon).", "r²SCAN relaxation of the stack in our DFT code, 10 runs (204 atoms): 162 to 418 s each on 16 vCPUs (AMD EPYC, Intel Xeon)."]}